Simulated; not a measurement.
{"formula": "C12H8CaN2O6", "space_group": "P2_1/c", "property": "orbital make-up of the electronic states", "method": {"name": "r²SCAN+rVV10, with Löwdin's projections of the states", "program": "our DFT code", "known_error": "In our tests on 61 crystals, our DFT code and VASP agreed within 0.05 eV on a centre and 1 point on a share nine times in ten, but another choice of orbitals often changes a share by 10 to 60% of itself, and typically moves a centre by 0.1 eV, or by 0.3 for an early metal's d and 0.7 for a metal's p."}, "notes": ["Our DFT code projects the states on free atoms' orbitals, made orthogonal by Löwdin's method, and our own script averages over energy, so counts and shares are approximate.", "A shell's centre is the mean energy of the middle 80% of its filled states, over all its element's atoms, and its marks are the means around their 10% and 90% points. Its count includes its share of the bonds, so a formally empty shell has one too.", "Energies are from the valence-band top, and states are counted down to −12 eV. A shell may have gaps between its marks, so its centre is a mean and needn't be a level. Weight in a distant band can pull a mark far out, and the centre too.", "The shares of the highest filled and the lowest empty state are means over any states that are degenerate with them. Those within 0.3 eV can differ, since a flatter band nearby can outweigh that state.", "The rest of the states lies in shells that aren't named, such as most elements' outer s, or in no orbital, as between the atoms. Most metals' empty p shells aren't projected on, so their neighbours' counts and shares take in part of that weight.", "The empty d shell of Ca is projected on for the shares, and not for the counts.", "The d shell of Ca is wide enough to take in part of the neighbours' states, so its weight in the filled states can be too high.", "The remaining notes are on the crystal's structure and ground state.", "The gap in r²SCAN+rVV10 is typically 20 to 30% too narrow, by our tests."], "caution": "Some of these results are doubtful; see the notes after them.", "values": {"filled_shells": {"C 2p": {"electrons_per_atom": 2.7, "centre_eV": -5.24, "lower_mark_eV": -10.2, "upper_mark_eV": -1.2}, "O 2p": {"electrons_per_atom": 4.7, "centre_eV": -2.68, "lower_mark_eV": -7.0, "upper_mark_eV": -0.5}, "N 2p": {"electrons_per_atom": 2.5, "centre_eV": -7.15, "lower_mark_eV": -11.7, "upper_mark_eV": -3.2}, "H 1s": {"electrons_per_atom": 0.7, "centre_eV": -6.22, "lower_mark_eV": -10.4, "upper_mark_eV": -3.7}}, "shares_within_0.3_eV_of_the_valence_band_top_percent": {"O 2p": 61, "C 2p": 31, "N 2p": 6, "Ca 3d": 1, "the rest": 1}, "shares_within_0.3_eV_of_the_conduction_band_bottom_percent": {"C 2p": 57, "N 2p": 20, "O 2p": 18, "Ca 3d": 1, "the rest": 4}, "shares_of_the_highest_filled_state_percent": {"O 2p": 61, "C 2p": 31, "N 2p": 7, "the rest": 1}, "shares_of_the_lowest_empty_state_percent": {"C 2p": 53, "N 2p": 22, "O 2p": 17, "Ca 3d": 4, "the rest": 4}}, "structure": {"cell": {"a": 6.859, "b": 10.884, "c": 7.878, "beta": 106.37}, "sites": [["Ca", "2a", 0, 0, 0], ["C", "4e", 0.0829, 0.2341, 0.3022], ["C", "4e", 0.2271, 0.0524, 0.4931], ["C", "4e", 0.2455, 0.1747, 0.4484], ["C", "4e", 0.3635, 0.0018, 0.6386], ["C", "4e", 0.4134, 0.2403, 0.5479], ["C", "4e", 0.4463, 0.6845, 0.8135], ["O", "4e", 0.0239, 0.6651, 0.3159], ["O", "4e", 0.0611, 0.1515, 0.8113], ["O", "4e", 0.3467, 0.5176, 0.6301], ["N", "4e", 0.475, 0.5676, 0.766], ["H", "4e", 0.1048, -0.0046, 0.4154], ["H", "4e", 0.3065, 0.7258, 0.7358], ["H", "4e", 0.3534, 0.59, 0.1865], ["H", "4e", 0.4356, 0.1642, 0.0196]], "relaxed_in": "r²SCAN+rVV10", "starting_structure": "a measured one from the Crystallography Open Database"}, "ground_state": {"method": "r²SCAN+rVV10", "program": "our DFT code", "energy_above_hull_meV_per_atom": 327, "magnetic_order": "none"}, "notes_on_the_results": {"notes": ["What a shell has below the lowest energy that is counted, as in the 2s bands of N, O and F, is left out, so its count can be short. That limit may run through a band here, so the marks and centres of C 2p, N 2p and H 1s may depend on it."]}, "run_times": {"this_property": ["Our DFT code, r²SCAN+rVV10 single point with density of states, 2 runs (58 atoms, 48 k-points, 360-point k-mesh for the density of states): 2.1 min each on 16 vCPUs (AMD EPYC).", "Of these, the runs added for the analysis of the shells (methods run: r²SCAN+rVV10) used 33 vCPU-minutes.", "Of these, the runs added for the analysis of the band edges (methods run: r²SCAN+rVV10) used 34 vCPU-minutes.", "A calculation may also rest on runs that weren't added for it."]}}